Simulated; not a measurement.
{"formula": "CdSnVF6", "space_group": "P-31c", "property": "band gap", "method": {"name": "HSE06, without phonons or spin–orbit coupling, but for the values that name the coupling", "program": "dft", "known_error": "In our tests on 44 magnetic insulators of 3d metals, HSE06 missed the measured gap, mostly an edge of absorption, by 0.7 eV on average, and was usually too wide."}, "notes": ["The least direct gap is taken within one spin.", "HSE06's band edges were sought on its k-mesh, at points where the ground state's bands lie at or near their edges, and where its own levels pointed to a narrower gap. So a place that symmetry doesn't fix is usually taken from those bands, and is only rough.", "HSE06 can hold up moments and open a false gap in a compound that is really a metal, as many with one d electron or a mixed valence are.", "That is with the moments along c, and is only an estimate, since a magnet's band edges may be other states in the two methods.", "Coordinates of k are in the reciprocal axes of the conventional cell.", "The remaining notes are on the crystal's structure and ground state.", "r²SCAN+U can choose the wrong magnetic order, or give one to a crystal that really has none."], "caution": "The crystal's structure or ground state is in some doubt; see the notes after the results.", "values": {"band_gap_eV": 2.16, "gap_type": "indirect", "valence_top_at": "near k = (0.65, −0.32, 0.3)", "conduction_bottom_at": "Γ", "least_direct_gap_eV": 2.23, "least_direct_gap_at": "Γ", "band_gap_with_spin_orbit_eV": 2.14, "sizes_of_the_largest_moments_within_atomic_spheres_μB": {"V": 2.29}}, "structure": {"cell": {"a": 5.711, "c": 9.774}, "sites": [["Cd", "2c", "1/3", "2/3", 0.25], ["Sn", "2b", 0, 0, 0], ["V", "2d", "2/3", "1/3", 0.25], ["F", "12i", 0.0193, 0.3606, 0.6361]], "relaxed_in": "r²SCAN+U (U = 1 eV on V)", "starting_structure": "a calculated one from the Alexandria database"}, "ground_state": {"method": "r²SCAN+U", "program": "dft", "energy_above_hull_meV_per_atom": 100, "band_gap_eV": 1.24, "band_gap_with_spin_orbit_eV": 1.22, "magnetic_order": "ferromagnetic", "kind_of_order_is_decided_in_this_method": false}, "notes_on_the_results": {"notes": ["Both edges belong to the majority spin.", "The gap with spin–orbit coupling is HSE06's, less the 0.02 eV that the coupling takes from the gap in r²SCAN+U on this structure.", "The remaining notes are on the crystal's structure and ground state.", "The magnetic order is undecided, since the lowest states are too close to rank with confidence."]}, "run_times": {"this_property": ["HSE06 single point with band energies (18 atoms, 48 k-points, bands at 3 k-points, spin-polarised): 83 s on 16 vCPUs (Intel Xeon)."]}}